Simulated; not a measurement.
{"formula": "HfPdSn", "space_group": "F-43m", "property": "surface energy and band edges", "of": {"face": "(1 0 0)", "termination": "half a plane of Pd, with HfSn at 1.58 Å beneath it as cut"}, "method": {"name": "r²SCAN on a slab, with HSE06 for the band edges that are marked so", "program": "dft", "known_error": "In our tests on ten faces, ionisation energies were on average 0.4 eV off in HSE06 and 0.8 in r²SCAN, and up to 1.1 and 1.7 too low (MgO), and seven faces' affinities 0.3 and 0.4 eV off on average, and up to 0.9 and 1.2; the surface energy is untested."}, "notes": ["The band edges given are the crystal's own.", "The surface stress is rough: in our test on one face of a metal, it went from 0.8 to 1.9 N/m with the mesh and the thickness.", "The cut leaves half of one plane on each side, and a face that ends in a whole plane can have very different values.", "The cut breaks 10.0 Hf–Pd (2.74 Å), 10.0 Hf–Sn (3.16 Å) and 10.0 Pd–Sn (2.74 Å) bonds per nm², for the two new faces together.", "The slab is bare and stoichiometric. A learned potential (PET-OMat) chose its cut and starting positions, from which r²SCAN relaxed it, with its middle held. A reconstruction may have been missed.", "The values leave out spin–orbit coupling.", "The remaining notes are on the crystal's structure and ground state.", "In an intermetallic compound, boride, carbide or silicide of a transition metal, the gap in r²SCAN can be too wide as well as too narrow."], "caution": "Some of these results are doubtful; see the notes after them.", "values": {"surface_energy_J_per_m2": 1.77, "ionisation_energy_eV": 4.29, "electron_affinity_eV": 3.81, "ionisation_energy_hse06_eV": 4.34, "electron_affinity_hse06_eV": 3.76, "work_function_eV": 3.76, "gap_at_face_eV": 0.0, "tensile_surface_stress_averaged_over_directions_N_per_m": 1.9, "outer_atoms_move_out_from_slab_middle_A": {"Pd": -0.26}}, "structure": {"cell": {"a": 6.323}, "sites": [["Hf", "4a", 0, 0, 0], ["Pd", "4c", 0.25, 0.25, 0.25], ["Sn", "4b", 0.5, 0.5, 0.5]], "relaxed_in": "r²SCAN", "starting_structure": "a measured one from the Crystallography Open Database", "slab": {"atoms": 42, "thickness_A": 22.1, "surface_cell": {"a": 6.32, "b": 6.32, "gamma": 90.0}}}, "ground_state": {"method": "r²SCAN", "program": "dft", "energy_above_hull_meV_per_atom": 0, "magnetic_order": "none"}, "notes_on_the_results": {"notes": ["The face has states of its own at the Fermi level. Moments or a larger reconstruction could open a gap and lower the energy.", "HSE06 was run on a mesh that is coarse for a slab with no gap, so its band edges are less sure.", "Another cut of this face gives 1.83 J/m², as the mean of its two sides."]}, "run_times": {"this_property": ["The learned potential PET-OMat, first guess at the structure, which DFT may not use (3 atoms): 12 s on 4 vCPUs (AMD EPYC).", "The learned potential PET-OMat, screening and relaxations of candidate slabs, 3 runs (at most 128 atoms): from 19 s (1 face) to 84 s (7 faces) on 16 vCPUs (AMD EPYC), summing to 2.2 min.", "r²SCAN single point, 14 runs: from 9 s (3 atoms, 490 k-points) to 72 s (3 atoms, 3,393 k-points) on 4 vCPUs (AMD EPYC), summing to 7.2 min.", "r²SCAN single point, 8 runs (cell with vacuum): from 23 s (30 atoms, 25 k-points) to 1.7 min (30 atoms, 117 k-points) on 16 vCPUs, summing to 6.9 min.", "r²SCAN relaxation in a fixed cell (12 atoms, 25 k-points, cell with vacuum, 5 steps): 20 s on 4 vCPUs (AMD EPYC).", "r²SCAN relaxation in a fixed cell, 9 runs (cell with vacuum): from 12 s (18 atoms, 25 k-points, 5 steps) to 91 s (30 atoms, 54 k-points, 5 steps) on 16 vCPUs (AMD EPYC), summing to 6.0 min.", "r²SCAN single point with band energies, 3 runs (cell with vacuum): from 24 s (18 atoms, 49 k-points, bands at 16 k-points) to 2.1 min (30 atoms, 117 k-points, bands at 26 k-points) on 16 vCPUs (AMD EPYC), summing to 3.5 min.", "r²SCAN single point with band energies, 2 runs (3 atoms, bands at 1 k-point): 5 s (6×6×6 k-mesh) and 5 s (7×7×7 k-mesh) on 4 vCPUs (AMD EPYC).", "HSE06 single point (3 atoms, 6×6×6 k-mesh): 8 s on 16 vCPUs (AMD EPYC).", "HSE06 single point, 4 runs (cell with vacuum): from 73 s (12 atoms, 16 k-points) to 19 min (30 atoms, 9 k-points) on 16 vCPUs, summing to 44 min.", "Together these used 17 vCPU-hours.", "These runs were for 4 cuts of its faces together."]}}